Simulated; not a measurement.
{"formula": "VSbF5", "space_group": "C2/c", "property": "effective masses", "method": {"name": "r²SCAN+U without spin–orbit coupling or phonons, as the bare bands' conductivity masses, averaged over each edge's carriers at 300 K", "program": "The DFT code and BoltzTraP2 26.3.1"}, "notes": ["A carrier's mass is the harmonic mean over directions.", "The distance to the next band is the least at one k-point, among the states within 0.1 eV of the edge.", "Spin–orbit coupling on its heavy atoms can change the masses markedly.", "The moments are held in their order, which a real crystal may have lost at 300 K. Another order, even of nearly the same energy, can halve or double a heavy mass.", "Values are capped at 50 mₑ. A heavier mass is only rough, and the interpolation's noise can make it far too light.", "These masses can depend strongly on the U, and with the same U two codes differed by a quarter in one of our tests. Real carriers in such a crystal may hop as small polarons, which are left out.", "Coordinates of k are in the reciprocal axes of the conventional cell.", "The remaining notes are on the crystal's structure and ground state.", "In our tests on five chlorides and bromides, the gap in r²SCAN with a U was up to 1.5 eV too narrow. We have tested no fluoride, whose gap may be several eV too narrow.", "r²SCAN+U can choose the wrong magnetic order, or give one to a crystal that really has none."], "caution": "Some of these results are doubtful; see the notes after them.", "structure": {"cell": {"a": 8.434, "b": 6.785, "c": 7.943, "beta": 110.19}, "sites": [["V", "4a", 0, 0, 0], ["Sb", "4e", 0, 0.4957, 0.25], ["F", "4e", 0, 0.0688, 0.25], ["F", "8f", 0.0486, 0.3025, 0.5902], ["F", "8f", 0.2438, 0.4342, 0.9092]], "relaxed_in": "r²SCAN+U (U = 1 eV on V)", "starting_structure": "a calculated one from the Alexandria database"}, "values": {"electron_mass_mₑ": 2.6, "electron_masses_by_direction_mₑ": {"at 5° from c": 1.8, "along b": 1.9, "at 5° from the normal to the bc plane": 21}, "electron_density_of_states_mass_mₑ": 3.8, "effective_density_of_conduction_states_at_300_K_per_cm3": 1.9e+20, "conduction_bottom_at": "zone-boundary point k = (1, 0, 0)", "distance_to_the_next_conduction_band_of_its_spin_eV": 0.67, "hole_mass_mₑ": "over 50", "hole_masses_by_direction_mₑ": {"at 2° from c": "over 50", "at 2° from the normal to the bc plane": "over 50", "along b": "over 50"}, "hole_density_of_states_mass_mₑ": 41, "effective_density_of_valence_states_at_300_K_per_cm3": 6.5e+21, "valence_top_at": "zone-boundary point k = (0.5, 0.5, −0.5)", "distance_to_the_next_valence_band_of_its_spin_eV": 0.18}, "ground_state": {"method": "r²SCAN+U", "program": "dft", "energy_above_hull_meV_per_atom": 135, "magnetic_order": "antiferromagnetic"}, "notes_on_the_results": {"notes": ["Holes, whose edge lies at the zone-boundary point k = (0.5, 0.5, −0.5): 130 mₑ at 2° from c, 560 at 2° from the normal to the bc plane and 1300 along b, with a harmonic mean of 290. Their density-of-states mass, with all bands and valleys, is 40.6 mₑ. At the edge's own wavevector, the next band of its spin lies 0.19 eV lower. Among the states within 0.1 eV of the edge, that vertical distance falls to about 0.18 eV.", "HSE06 puts the valence top at zone-boundary point k = (1, 0, −0.5), so the holes' masses may differ from these.", "The gap of these bands, 1.24 eV, is well under HSE06's, 2.19, but HSE06 can overstate the gaps of such compounds, so either may be the nearer."], "on_the_method": {"known_error": "We have no test on magnets or on bands as narrow as its holes', whose masses depend strongly on the functional and the U, and whose real carriers often hop as small polarons."}}, "run_times": {"this_property": ["r²SCAN+U single point with band energies, 5 runs (14 atoms, 180 k-points, spin-polarised): from 24 s (bands at 122 k-points) to 44 s (bands at 320 k-points) on 16 vCPUs (AMD EPYC), summing to 3.0 min.", "BoltzTraP2, band interpolation and Boltzmann transport (14 atoms, 10 bands, 536 irreducible k-points): 11 s on 4 vCPUs (AMD EPYC).", "Together these used 49 vCPU-minutes."]}}